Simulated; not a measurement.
{"formula": "InSiTe", "space_group": "R-3m", "property": "point defect", "of": {"defect": "interstitial H"}, "method": {"name": "DD-RSH-CAM supercell at one k-point, with the atoms held where r²SCAN+rVV10 left them after a search in PBEsol, and corrected for its size", "program": "VASP 6.6.1, with our DFT code for the band gap and the permittivities, and pydefect 0.10.1 for the correction", "known_error": "Hydrogen's levels were 0.13 eV from measured ones on average in eight semiconductors."}, "notes": ["Charges from +1 to −1 were calculated, in a supercell of 48 atoms whose images lie 10.9 Å apart. There, at one mean-value k-point, away from Γ, VASP relaxed 14 defect structures with PBEsol, and then, with r²SCAN+rVV10, the best at each charge that the defect held. A relaxation stops, often at its first step in the second functional, once it is predicted to gain under 4 meV more in the first or 8 meV in the second, and that gain is counted. One that runs out of steps may have up to 50 meV left. The size correction (after Kumagai and Oba) uses a static permittivity of 9.0 to 12.2 by axis.", "Only its likeliest places were calculated, so a lower one may have been missed. Only the nearest neighbours are listed, so longer bonds may be left out.", "The remaining notes are on the crystal's structure and ground state.", "Without spin–orbit coupling, a narrow gap in r²SCAN+rVV10 of a compound of Sb, Te, Hg or Tl can be too wide as well as too narrow.", "With spin–orbit coupling a gap in r²SCAN+rVV10 is usually too narrow, so it needn't be nearer the real one than the gap without."], "caution": "The crystal's structure or ground state is in some doubt; see the notes after the results.", "values": {"host_band_gap_eV": 0.92, "stable_charges": [1, -1], "transition_levels": [{"charges": "+1/-1", "above_valence_band_eV": 0.43, "below_conduction_band_eV": 0.49}]}, "structure": {"cell": {"a": 4.104, "c": 36.788}, "sites": [["In", "6c", 0, 0, 0.2463], ["Si", "6c", 0, 0, 0.1761], ["Te", "6c", 0, 0, 0.3799]], "relaxed_in": "r²SCAN+rVV10", "starting_structure": "a guess, made by putting other elements into a structure that a learned potential had relaxed, and scaling its cell"}, "ground_state": {"method": "r²SCAN+rVV10", "program": "our DFT code", "energy_above_hull_meV_per_atom": 100, "magnetic_order": "none"}, "notes_on_the_results": {"notes": ["VASP then ran DD-RSH-CAM on three of the defect's structures and on the perfect cell, with the atoms held. Those are the states that were stable in r²SCAN or might become so, and the hybrid hasn't tested any other charge. The valence-band top is the perfect cell's highest level, moved by r²SCAN's step from its k-point to the true top, and the gap of 0.9 eV is DD-RSH-CAM's by our DFT code. These values leave out spin–orbit coupling, which narrows the ground state's gap by 0.11 eV. DD-RSH-CAM's share of exact exchange falls from 100% at short range to 10% at long range, which is the inverse of the crystal's electronic permittivity, and is half way between at 0.4 Å.", "As the Fermi level rises through the gap, the defect's charge goes from +1 to −1. (+1/−1) lies 0.43 eV above the valence-band top and 0.49 eV below the conduction-band bottom. It takes more than one electron at once (negative U), and there the charge 0 lies 0.27 eV higher.", "Counting from the valence-band top, the study from r²SCAN+rVV10's energies, in HSE06's gap of 0.9 eV, has (+1/−1) at 0.30 eV. That puts (+1/−1) 0.60 eV below HSE06's conduction-band bottom.", "At a charge of +1, it has 1 Si at 1.54 Å, and one In atom has moved 0.9 Å away from it. At a charge of −1, it has 1 Si at 1.59 Å.", "The remaining notes are on the crystal's structure and ground state.", "The crystal's relaxation moved far from the starting structure."]}, "run_times": {"this_property": ["Our DFT code, r²SCAN DFPT permittivity and Born charges with their ground state (6 atoms, 256 k-points, further k-points of its own for the field's response): 61 s on 16 vCPUs (AMD EPYC).", "Our DFT code, RPA@r²SCAN dielectric matrix at one q-point with its ground state (6 atoms, 4 k-points, 746 empty bands, 150 eV screening cutoff): 8 s on 16 vCPUs (AMD EPYC).", "Our DFT code, DD-RSH-CAM single point (6 atoms, 100 k-points): 37 s on 16 vCPUs (AMD EPYC).", "Our DFT code, DD-RSH-CAM's screened stand-in single point with band energies (6 atoms, 100 k-points, bands at 1 k-point): 41 s on 16 vCPUs (AMD EPYC).", "Our DFT code, r²SCAN single point, 2 runs (6 atoms): 5 s (256 k-points) and 7 s (64 k-points) on 4 vCPUs (AMD EPYC).", "Our DFT code, r²SCAN single point with band energies, 2 runs (6 atoms, 128 k-points): 5 s (bands at 3 k-points) and 8 s (bands at 89 k-points) on 4 vCPUs (AMD EPYC).", "Our DFT code, HSE06 single point with band energies (6 atoms, 100 k-points, bands at 1 k-point): 41 s on 16 vCPUs (AMD EPYC).", "Our DFT code, r²SCAN single point with band energies (6 atoms, 98 k-points, bands at 4 k-points): 6 s on 4 vCPUs (AMD EPYC).", "Our DFT code, r²SCAN DFPT Γ-point phonons, permittivity and Born charges with their ground state (6 atoms, 256 k-points, further k-points of its own for the field's response): 70 s on 16 vCPUs (AMD EPYC).", "pydefect, finite-size charge corrections, 16 runs: 2 to 4 s each on 4 vCPUs, summing to 50 s.", "Its runs, timed or not, include those on the perfect crystal, and the semilocal search for the defect's structures."]}}